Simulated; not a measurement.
{"formula": "LaCu2", "space_group": "P6/mmm", "property": "relaxed structure and ground state", "method": {"name": "BEEF-vdW", "program": "VASP 6.6.1", "in_general": "The crystal is relaxed with density functional theory in VASP, a plane-wave PAW code, using BEEF-vdW, a nonlocal van der Waals functional that was trained on molecules, solids and surfaces, with spin. DFT starts from a learned potential's guess (PET-MAD or PET-OMat) where that lies near the starting structure, and from the starting structure too where the guess goes far. A few collinear magnetic orders are tried wherever a moment survives, and the relaxation keeps the starting symmetry unless such an order lowers it. All this is at 0 K, for perfectly ordered crystals, without zero-point energy, spin–orbit coupling or a Hubbard U. VASP gives the energies, forces and stresses, and our own optimiser moves the atoms and the cell, with the stress corrected for the finite cutoff."}, "values": {"volume_Å3_per_atom": 21.5, "density_g_per_cm3": 6.85, "formation_energy_eV_per_atom": -0.26, "band_gap_eV": 0.0, "magnetic_order": "none"}, "structure": {"cell": {"a": 4.404, "c": 3.84}, "sites": [["La", "1a", 0, 0, 0], ["Cu", "2d", "1/3", "2/3", 0.5]], "relaxed_in": "BEEF-vdW", "starting_structure": "a measured one from the Crystallography Open Database", "before_relaxation": {"space_group": "P6/mmm", "cell": {"a": 4.345, "c": 3.819}, "sites": [["La", "1a", 0, 0, 0], ["Cu", "2d", "1/3", "2/3", 0.5]]}}, "measured": ["Measured at an unlisted temperature: a = 4.345 Å and c = 3.819 Å (Cirafici and Palenzona, Journal of the Less-Common Metals 53, 199, 1977; COD 1524225). The relaxed volume is 3.3% larger."], "notes_on_the_results": {"notes": ["Relaxed LaCu₂: space group P6/mmm, 3 atoms in the primitive cell, 21.50 Å³ per atom, 6.85 g/cm³", "Neighbours: La has 12 Cu at 3.19 Å and 2 La at 3.84 Å. Cu has 3 Cu at 2.54 Å and 6 La at 3.19 Å.", "Formation energy: −0.260 eV per atom, from double hcp La (space group P6_3/mmc) and fcc Cu (space group Fm-3m).", "Magnetism: no moments. No lower state came from starting with parallel spins.", "Band gap (BEEF-vdW): none, so it is a metal. The density of states at the Fermi level, averaged over about 0.1 eV, is 0.70 per eV per atom."]}, "run_times": {"this_calculation": ["VASP, BEEF-vdW single point, 3 runs (3 atoms, light settings): from 18 s (5×5×5 k-mesh, spin-polarised) to 35 s (392 k-points, spin-polarised) on 16 vCPUs, summing to 72 s.", "The learned potential PET-OMat, finite-difference Hessian to precondition DFT's relaxation, 2 runs (3 atoms): 10 to 11 s each on 4 vCPUs (AMD EPYC).", "VASP, BEEF-vdW relaxation, 2 runs (3 atoms, 3 steps): 58 s (392 k-points) and 3.3 min (2,016 k-points) on 16 vCPUs.", "VASP, BEEF-vdW single point with band energies (3 atoms, 810 k-points, bands at 152 k-points): 51 s on 16 vCPUs (Intel Xeon).", "Together these used 1.7 vCPU-hours."]}}